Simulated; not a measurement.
{"material": "amorphous Co₃₇Fe₃₀P₂₂Nb₁₁", "nominal_atomic_percent": {"Co": 37.0, "Fe": 30.0, "Nb": 11.0, "P": 22.0}, "how_its_cells_were_made": "The learned potential PET-OMat-S 1.0 cooled 4 melts of about 100 atoms (starting temperature 1700 to 1900 K) at 19 to 21 K/ps, with its pressure corrected to DFT's, to 45% of their starting temperature, and then to 300 K in a few ps. VASP, in r²SCAN at one k-point, with collinear spin from a ferromagnetic start, then relaxed each glass's atoms and volume at 0 K. So fast a quench leaves more disorder than a real glass has, and the composition may really crystallise or unmix.", "cell": "Number 3 of 4. One cell's values scatter about the glass's.", "atoms_in_the_cell": {"Co": 37, "Fe": 30, "Nb": 11, "P": 22}, "structure": {"method": "A learned potential's quench, relaxed in r²SCAN by VASP.", "cubic_cell_side_angstrom": 10.642, "positions_angstrom": {"Co": [[10.47, 2.22, 7.57], [9.58, 1.05, 1.29], [2.07, 0.86, 1.8], [0.84, 8.12, 7.44], [6.84, 8.14, 1.36], [3.1, 9.25, 1.77], [6.1, 5.21, 5.92], [6.98, 8.34, 9.61], [9.4, 7.74, 0.17], [3.96, 5.56, 7.26], [10.17, 8.38, 5.35], [1.58, 4.61, 10.23], [3.74, 6.81, 2.58], [2.21, 9.97, 10.4], [6.72, 3.04, 5.15], [3.1, 2.87, 2.84], [9.69, 4.57, 2.83], [0.99, 3.71, 4.29], [1.14, 5.75, 2.82], [2.94, 2.72, 0.41], [10.28, 7.81, 2.96], [10.37, 1.29, 5.23], [4.79, 1.64, 4.12], [0.54, 4.66, 6.86], [7.33, 4.43, 1.7], [10.55, 5.7, 0.86], [7.05, 0.58, 4.43], [7.21, 0.26, 8.74], [0.85, 3.21, 1.77], [6.42, 4.4, 9.84], [9.02, 2.15, 9.57], [4.49, 7.51, 9.21], [6.13, 7.58, 7.12], [8.09, 6.52, 6.01], [5.34, 3.4, 7.59], [8.82, 4.63, 10.14], [5.05, 3.56, 1.18]], "Fe": [[8.46, 6.49, 2.26], [2.25, 1.33, 4.62], [3.33, 8.59, 4.3], [5.12, 4.44, 3.43], [7.66, 4.97, 4.16], [9.45, 3.64, 5.44], [7.22, 0.01, 2.17], [6.47, 10.06, 6.35], [6.08, 6.63, 3.39], [3.54, 8.18, 6.91], [4.98, 2.26, 9.81], [7.99, 6.47, 8.59], [2.99, 4.81, 1.45], [5.31, 5.94, 1.0], [4.6, 1.12, 1.52], [4.26, 6.35, 5.06], [4.64, 0.69, 7.94], [5.36, 9.29, 2.9], [9.92, 5.98, 4.56], [5.65, 10.12, 0.02], [8.53, 10.1, 10.51], [2.02, 6.09, 8.27], [8.2, 1.6, 6.63], [10.4, 6.3, 9.1], [9.52, 10.33, 3.5], [0.39, 9.66, 1.33], [1.25, 9.88, 3.69], [0.14, 9.19, 9.46], [3.89, 10.44, 5.75], [4.01, 4.91, 9.72]], "Nb": [[2.58, 3.21, 8.32], [8.28, 4.17, 7.58], [3.68, 3.5, 5.63], [1.7, 6.51, 5.37], [8.73, 2.34, 3.37], [7.16, 1.99, 0.56], [0.74, 1.55, 10.2], [8.7, 8.81, 7.66], [2.05, 7.16, 0.33], [7.77, 8.4, 4.26], [1.72, 0.15, 7.66]], "P": [[7.48, 6.24, 0.16], [10.06, 6.59, 6.87], [10.58, 3.87, 8.96], [1.37, 2.59, 6.19], [5.39, 8.37, 5.16], [1.66, 9.2, 5.76], [0.42, 1.38, 3.11], [3.14, 1.05, 9.54], [8.82, 10.26, 5.6], [9.74, 0.36, 8.48], [1.76, 7.85, 2.78], [5.9, 5.65, 8.15], [9.38, 3.24, 1.01], [5.55, 1.51, 6.12], [5.59, 9.35, 8.3], [2.43, 8.43, 8.88], [8.78, 9.01, 1.93], [6.32, 2.46, 2.88], [3.54, 0.08, 3.33], [6.97, 2.41, 8.68], [2.89, 4.92, 3.77], [4.6, 8.08, 0.74]]}}, "density": {"method": "The volume that VASP's r²SCAN gave after the learned potential's quench.", "known_error": "Against 31 measured amorphous metals it was 3% high on average, and its root-mean-square error in a change was 9%.", "g_per_cm3": 7.66}}